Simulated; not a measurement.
{"formula": "Cs2HgB9Se9", "space_group": "P-1", "property": "refractive index and optical absorption", "method": {"name": "r²SCAN by independent particles, moved to HSE06's gap, without excitons, local fields, phonons or spin–orbit coupling", "program": "dft", "known_error": "In our tests on 54 crystals with direct gaps over 1.2 eV, it missed the refractive index measured below the gap by 3% on average, while Abbe numbers were about a quarter too high, and absorption near the edge was often only half the measured."}, "notes": ["If p, d or f levels of Hg form a band edge, spin–orbit coupling mixes them, which can brighten a weak or forbidden transition, though not one that parity forbids, and can shrink the spread between polarisations.", "The onsets share the error of HSE06's gap. In our tests on 150 semiconductors to which it gave 1 to 4 eV, HSE06 missed the measured gap by 0.3 eV on average, and was up to about 1 eV too narrow in ionic ones.", "The remaining notes are on the crystal's structure and ground state.", "The gap in r²SCAN is typically 20 to 30% too narrow, by our tests."], "caution": "The crystal's structure or ground state is in some doubt; see the notes after the results.", "values": {"refractive_index_at_long_wavelengths": 2.1, "electronic_permittivity": 4.39, "refractive_index_at_589_nm": 2.2, "refractive_index_at_589_nm_by_polarisation": {"at 43° from b": 2.06, "at 49° from b": 2.25, "at 35° from a": 2.29}, "birefringence_at_long_wavelengths": 0.176, "birefringence_at_589_nm": 0.224, "abbe_number": 12, "onset_of_direct_absorption_at_1_per_μm_eV": 3.15, "onset_above_band_gap_eV": 0.29, "onset_of_direct_absorption_at_10_per_μm_eV": 3.43, "direct_absorption_at_589_nm_per_μm": 0, "efficiency_of_an_ideal_solar_cell_0.5_μm_thick_by_direct_absorption_percent": 3.1}, "structure": {"cell": {"a": 10.106, "b": 10.971, "c": 11.26, "alpha": 101.94, "beta": 90.06, "gamma": 116.28}, "sites": [["Cs", "2i", 0.1824, 0.3475, 0.0186], ["Cs", "2i", 0.2074, 0.8319, 0.496], ["Hg", "2i", 0.3251, 0.3132, 0.5841], ["B", "2i", 0.255, 0.0906, 0.2813], ["B", "2i", 0.2561, 0.5838, 0.7906], ["B", "2i", 0.3406, 0.8773, 0.9134], ["B", "2i", 0.3405, 0.0069, 0.0387], ["B", "2i", 0.3835, 0.8738, 0.0655], ["B", "2i", 0.4214, 0.0562, 0.9046], ["B", "2i", 0.4378, 0.7285, 0.2372], ["B", "2i", 0.4874, 0.0475, 0.1494], ["B", "2i", 0.4875, 0.8397, 0.9491], ["Se", "2i", 0.1357, 0.128, 0.4032], ["Se", "2i", 0.1383, 0.3959, 0.6962], ["Se", "2i", 0.1666, 0.0247, 0.1104], ["Se", "2i", 0.1682, 0.7143, 0.8069], ["Se", "2i", 0.2656, 0.7257, 0.1543], ["Se", "2i", 0.3598, 0.1431, 0.7889], ["Se", "2i", 0.4011, 0.6034, 0.345], ["Se", "2i", 0.4506, 0.1064, 0.3216], ["Se", "2i", 0.4502, 0.6434, 0.8763]], "relaxed_in": "r²SCAN", "starting_structure": "a measured one from the Crystallography Open Database"}, "ground_state": {"method": "r²SCAN", "program": "dft", "energy_above_hull_meV_per_atom": 0, "magnetic_order": "none"}, "notes_on_the_results": {"notes": ["Every transition is moved up by 0.57 eV, which makes the least direct gap 2.88 eV, as in HSE06. The band gap in HSE06 is 2.86 eV, and without phonons nothing is absorbed between the two.", "The transition across r²SCAN's least direct gap, at Γ, is forbidden or nearly so: its Kane energy 2|p|²/m is under 0.01 eV. The first transition at that point whose mean Kane energy is 1 eV or more lies 0.67 eV higher.", "Some polarisation reaches 1 per μm at 3.08 eV, and at 3.62 eV all of them do, a spread of 0.54 eV. The first polarisation lies at 49° from b and the last at 44° from b, 89° apart.", "Up to 10 eV, the mean ε₂, smoothed by 0.1 eV, has peaks of 3.2 at 4.2 eV, 3.8 at 4.9 eV, 3.6 at 6.2 eV and 6.6 at 7.6 eV.", "Sunlight (AM1.5G) offers 2.7 mA/cm² above the band gap of 2.86 eV, of which a film 500 nm thick on a mirror, with no reflection at its front, absorbs 1.3. With only the radiative loss of a perfect absorber with that gap, a film's efficiency would be 3.1%.", "The remaining notes are on the crystal's structure and ground state.", "Its volume ends 5% larger than in the measured structure from which it began, which is beyond the usual error."]}, "run_times": {"this_property": ["HSE06 single point with band energies (42 atoms, 8 k-points, bands at 4 k-points): 57 s on 32 vCPUs (AMD EPYC).", "r²SCAN single point with independent-particle optics (42 atoms, 18 k-points, 405 bands, k·p interpolation between the k-points): 95 s on 16 vCPUs (AMD EPYC).", "r²SCAN single point with independent-particle optics (42 atoms, 18 k-points, 1 k-point for the optics, 73 empty bands): 55 s on 16 vCPUs (AMD EPYC).", "Together these used 70 vCPU-minutes."]}}